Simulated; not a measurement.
{"formula": "WMoCo", "space_group": "Fddd", "property": "orbital make-up of the electronic states", "method": {"name": "r²SCAN, with Löwdin's projections of the states", "program": "our DFT code", "known_error": "In our tests on 61 crystals, our DFT code and VASP agreed within 0.05 eV on a centre and 1 point on a share nine times in ten, but another choice of orbitals often changes a share by 10 to 60% of itself, and typically moves a centre by 0.1 eV, or by 0.3 for an early metal's d and 0.7 for a metal's p."}, "notes": ["Our DFT code projects the states on free atoms' orbitals, made orthogonal by Löwdin's method, and our own script averages over energy, so counts and shares are approximate.", "A shell's centre is the mean energy of the middle 80% of its filled states, over all its element's atoms, and its marks are the means around their 10% and 90% points. Its count includes its share of the bonds, so a formally empty shell has one too.", "Energies are from the Fermi level, and states are counted down to −12 eV, or −17 for W 5d and Mo 4d. A shell may have gaps between its marks, so its centre is a mean and needn't be a level. Weight in a distant band can pull a mark far out, and the centre too.", "Densities of states are of both spins, and are converged to about 5%, except beside narrow peaks and in dips. Those at the Fermi level are averaged over about 0.1 eV, so beside a steep edge they take in its tail.", "The rest of the states lies in shells that aren't named, such as most elements' outer s, or in no orbital, as between the atoms. Most metals' empty p shells aren't projected on, so their neighbours' counts and shares take in part of that weight.", "These states are calculated without spin–orbit coupling, which would split W 5d.", "The remaining notes are on the crystal's structure and ground state.", "r²SCAN puts the magnetic metals Cr, Fe and Co too low in energy beside many of their compounds, so one that has been made can seem unstable, most of all where that element is among its competing phases."], "structure": {"origin_choice": 2, "cell": {"a": 4.852, "b": 8.286, "c": 16.6}, "sites": [["W", "16f", 0.125, 0.2965, 0.125], ["Mo", "16g", 0.125, 0.125, 0.5468], ["Co", "16g", 0.125, 0.125, 0.0014]], "relaxed_in": "r²SCAN", "starting_structure": "a calculated one from the Alexandria database"}, "values": {"filled_shells": {"W 5d": {"electrons_per_atom": 4.9, "centre_eV": -2.8, "lower_mark_eV": -5.0, "upper_mark_eV": -0.6}, "Mo 4d": {"electrons_per_atom": 5.2, "centre_eV": -2.66, "lower_mark_eV": -5.0, "upper_mark_eV": -0.6}, "Co 3d": {"electrons_per_atom": 7.8, "centre_eV": -2.52, "lower_mark_eV": -4.4, "upper_mark_eV": -0.8}}, "states_at_the_fermi_level_per_eV_per_atom": 0.68, "mean_states_per_eV_per_atom_in_ranges_from_the_fermi_level": {"−1.5 to 0 eV": 1.13, "−0.3 to 0 eV": 0.78, "0 to 0.3 eV": 0.66, "0 to 1.5 eV": 0.87}, "shares_at_the_fermi_level_percent": {"Mo 4d": 33, "Co 3d": 32, "W 5d": 27, "the rest": 7}, "states_at_the_fermi_level_per_eV_per_atom_of_its_element": {"W 5d": 0.56, "Mo 4d": 0.68, "Co 3d": 0.64}}, "ground_state": {"method": "r²SCAN", "program": "our DFT code", "energy_above_hull_meV_per_atom": 119, "magnetic_order": "none"}, "notes_on_the_results": {"notes": ["Within 1.5 eV of the Fermi level the density of states, per eV and atom and averaged over about 0.1 eV, is highest (1.43) at −1.30 eV. Within 1.5 eV of the Fermi level it is lowest (0.61) at +0.40 eV."]}, "run_times": {"this_property": ["Our DFT code, r²SCAN single point with density of states (12 atoms, 9×9×9 k-mesh, 16×16×16 k-mesh for the density of states): 1.9 min on 16 vCPUs (Intel Xeon)."]}}